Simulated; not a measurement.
{"formula": "Cs3VF6", "space_group": "P2_1/c", "property": "refractive index and optical absorption", "method": {"name": "r²SCAN+U by independent particles, moved to HSE06's gap, without excitons, local fields, phonons or spin–orbit coupling", "program": "dft", "known_error": "We have no test on magnets, and in our tests on 54 other crystals with direct gaps over 1.2 eV, it missed the refractive index measured below the gap by 3% on average."}, "notes": ["In a magnet one shift for all transitions is crude, and those within an ion's own shell, which colour many such crystals, are missing.", "The onsets share the error of HSE06's gap. In our tests on 44 magnetic insulators of 3d metals, HSE06 missed the measured gap, mostly an edge of absorption, by 0.7 eV on average, and was usually too wide.", "The remaining notes are on the crystal's structure and ground state.", "In our tests on five chlorides and bromides, the gap in r²SCAN with a U was up to 1.5 eV too narrow. We have tested no fluoride, whose gap may be several eV too narrow.", "r²SCAN+U can choose the wrong magnetic order, or give one to a crystal that really has none."], "caution": "The crystal's structure or ground state is in some doubt; see the notes after the results.", "structure": {"cell": {"a": 6.789, "b": 6.606, "c": 11.457, "beta": 124.44}, "sites": [["Cs", "2a", 0, 0, 0], ["Cs", "4e", 0.2609, 0.017, 0.7547], ["V", "2d", 0.5, 0, 0.5], ["F", "4e", 0.2331, 0.0075, 0.3007], ["F", "4e", 0.325, 0.6913, 0.0391], ["F", "4e", 0.359, 0.225, 0.5393]], "relaxed_in": "r²SCAN+U (U = 1 eV on V)", "starting_structure": "a calculated one from the Alexandria database"}, "values": {"refractive_index_at_long_wavelengths": 1.51, "electronic_permittivity": 2.27, "refractive_index_at_589_nm": 1.51, "birefringence_at_long_wavelengths": 0.001, "birefringence_at_589_nm": 0.001, "abbe_number": 79, "onset_of_direct_absorption_at_1_per_μm_eV": 7.04, "onset_above_band_gap_eV": 3.31, "onset_of_direct_absorption_at_10_per_μm_eV": 7.62, "direct_absorption_at_589_nm_per_μm": 0, "efficiency_of_an_ideal_solar_cell_0.5_μm_thick_by_direct_absorption_percent": 0.1}, "ground_state": {"method": "r²SCAN+U", "program": "dft", "energy_above_hull_meV_per_atom": 0, "magnetic_order": "ferromagnetic", "kind_of_order_is_decided_in_this_method": false}, "notes_on_the_results": {"notes": ["Every transition is moved up by 1.83 eV, which makes the least direct gap 3.73 eV, as in HSE06. That is also its band gap.", "The transition across r²SCAN+U's least direct gap, at Γ, is forbidden or nearly so: its Kane energy 2|p|²/m is under 0.01 eV. No transition at that point up to 3.0 eV higher has a mean Kane energy of 1 eV.", "Direct absorption that is under 1 per μm, but can still matter in a thick piece, begins at the least direct gap of 3.73 eV.", "Some polarisation reaches 1 per μm at 6.88 eV, and at 7.07 eV all of them do, a spread of 0.19 eV. The first polarisation lies at 6° from a and the last along b, 90° apart.", "Up to 11 eV, the mean ε₂, smoothed by 0.1 eV, has peaks of 0.71 at 7.8 eV, 0.61 at 9.0 eV and 2.5 at 10.8 eV.", "The remaining notes are on the crystal's structure and ground state.", "The magnetic order is undecided, since the lowest states are too close to rank with confidence."]}, "run_times": {"this_property": ["HSE06 single point with band energies (20 atoms, 18 k-points, bands at 7 k-points, spin-polarised): 66 s on 16 vCPUs (Intel Xeon).", "r²SCAN+U single point with independent-particle optics (20 atoms, 96 k-points, 48-point k-mesh for the optics, 175 bands, k·p interpolation between the k-points, spin-polarised): 62 s on 16 vCPUs (Intel Xeon).", "r²SCAN+U single point with independent-particle optics (20 atoms, 96 k-points, 1 k-point for the optics, 43 empty bands, spin-polarised): 1.8 min on 16 vCPUs (Intel Xeon).", "Together these used 63 vCPU-minutes."]}}